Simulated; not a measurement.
{"material": "amorphous SiO₂/largely crystalline HfO₂ with an oxide layer of 50% Mg and 50% Nb", "family": "dipole layers between amorphous silica and largely crystalline hafnia", "design": {"dopant": "Nb", "codopant": "Mg", "share": 50}, "added_cations_1e14_per_cm2": {"Mg": 3.63, "Nb": 3.63}, "method": "Learned potentials made this structure. NEP89 quenched the two films, and PET-MAD relaxed them, and then, with every mass set to 25 u, melted the middle of the stack at 5000 K, held it at 3200 K for 4.5 ps, cooled it to 1400 K in 9 ps and then to 100 K, and relaxed it. r²SCAN at 500 eV (PAW, Γ point, dipole correction) then relaxed it for up to 12 steps, towards 0.12 eV/Å. Atoms tagged 0 stayed where the potentials put them, and those tagged 2 moved as one body. The undoped stacks' and crystalline oxides' values were calculated beforehand in the DFT code, with the same PAW files. A threshold shift is the vacuum step of a blank, which is the same stack with a layer of HfO₂, less this stack's.", "check_against_measurements": "This method missed its check: for six elements, differences between mean shifts were 0.32 V off, where 0.25 was allowed and predicting no change gives 0.44. That supports a large change's direction, and not its size. The other quantities are unchecked. No measured shift was compared for Nb.", "limits": "There is no silicon channel, gate metal or fixed charge, and the layer was put at the interface by hand. The potentials have no explicit long-range electrostatics. PET-MAD's energies favour large dipoles more than r²SCAN's do, so it probably exaggerates differences between layers. The slab's free faces can set its gap. The melt's height is fixed by an assumed volume for each oxide, which the added thickness mostly repeats.", "note": "This is one small glass. Its step scatters from glass to glass by 0.6 to 1.2 V, depending on the layer, so only the mean of many is a prediction. A state's shares are as the DFT code divides it among the atoms, and another division would give other shares.", "zero_of_the_shifts": "The blank only adds HfO₂ to HfO₂, which should shift nothing, yet its vacuum step lies 0.26 ± 0.05 V from that of the stack with no layer, for an unknown cause. So the zero of these shifts is unsure by about that much, and those from the blank were mostly more negative than the measured ones. This layer's mean shift is negative from the blank and positive from the stack with no layer, so the calculation doesn't show which way it moves a threshold.", "threshold_shift_of_all_cells_V": {"mean": -0.062, "standard_error": 0.082, "cells": 128, "mean_from_the_stack_with_no_layer": 0.203}, "r2SCAN": {"vacuum_step_hafnia_less_silica_eV": -1.119, "slab_gap_eV": 3.153, "highest_filled_state_shares": {"O": 0.95, "Si": 0.0, "Hf": 0.05, "Nb": 0.0, "Mg": 0.0}, "lowest_empty_state_shares": {"O": 0.35, "Si": 0.0, "Hf": 0.05, "Nb": 0.59, "Mg": 0.0}, "threshold_shift_V": -0.558, "largest_force_left_eV_per_angstrom": 0.048, "dopants": {"Mg": {"effective_coordination_number": 4.26, "oxygen_bond_angstrom": 2.032, "share_of_its_oxygens_on_Si": 0.31, "share_of_its_oxygens_on_Hf": 0.81}, "Nb": {"effective_coordination_number": 5.07, "oxygen_bond_angstrom": 1.942, "share_of_its_oxygens_on_Si": 0.18, "share_of_its_oxygens_on_Hf": 0.71}}, "Si_O_Si_bridges": 43, "oxygens_on_one_Si": 10, "O_O_bonds": 0}, "structure_from_the_learned_potentials": {"cell_angstrom": [10.5, 10.5, 29.0], "elements": "O O O O Si O O Si Si Si O O Si O O O O Si Si O O O O O Si Si O Si O O O O O Si Si Si O Si Si Si Si O O O O O O Si O O O O O O O O O O Si Si Si O O Si O O Si O O O Si O O O Hf O O Hf O O O Hf O O Hf O Hf Hf O O O O Hf Hf Hf O O O Hf Hf O O O O O O O Hf Hf Hf Hf O O Hf Hf O O O O Hf O O Hf Hf O Hf O Hf O O O Hf O O O O O O Hf O O O O O Nb O O O O Nb Nb O O O O O O Mg O Mg O O Mg Mg Nb O", "tags": "0100101111100111011011101001101010000000011100100110101000010000011011102121121212222122211211122112222222111111122211111211211212121212222212111111111111111111111111", "positions_angstrom": [[6.782, 2.084, 7.534], [8.243, 5.979, 10.214], [2.41, 1.189, 8.331], [6.141, 0.869, 5.294], [0.239, 6.645, 11.799], [6.708, 7.78, 6.563], [7.889, 8.469, 11.599], [0.18, 1.361, 11.397], [9.464, 6.366, 9.161], [7.322, 9.602, 12.692], [2.432, 3.156, 12.441], [4.824, 8.987, 5.415], [7.979, 6.825, 6.981], [4.789, 2.078, 11.967], [4.779, 6.024, 10.057], [0.039, 6.965, 10.22], [10.348, 5.186, 8.216], [2.561, 0.325, 9.702], [7.92, 6.838, 11.586], [9.706, 1.882, 7.937], [1.61, 1.076, 10.735], [4.369, 10.036, 18.303], [6.482, 6.332, 12.116], [5.014, 4.557, 7.731], [5.247, 0.745, 11.151], [10.426, 5.354, 6.601], [1.465, 5.712, 6.149], [0.936, 3.784, 12.61], [2.129, 9.307, 9.359], [2.702, 5.34, 8.426], [1.071, 5.299, 12.067], [10.083, 3.88, 6.044], [10.436, 2.972, 11.599], [9.359, 0.531, 8.771], [7.016, 2.098, 5.921], [4.957, 0.007, 6.022], [5.346, 5.989, 5.473], [6.513, 0.741, 8.391], [1.21, 9.049, 8.055], [5.143, 7.518, 6.082], [9.977, 2.309, 6.39], [7.177, 8.688, 14.097], [0.32, 0.868, 12.943], [2.422, 2.172, 15.329], [9.336, 6.486, 6.105], [7.905, 10.429, 8.41], [3.981, 0.137, 10.382], [2.366, 6.455, 7.3], [0.948, 1.643, 6.055], [8.157, 0.373, 13.053], [6.22, 1.164, 9.919], [7.331, 5.355, 7.17], [9.248, 6.431, 12.531], [8.602, 1.874, 5.581], [3.816, 3.628, 10.05], [1.222, 7.476, 7.845], [6.362, 3.542, 5.521], [3.753, 7.246, 6.946], [2.174, 0.802, 6.735], [4.911, 6.146, 11.699], [5.979, 4.816, 6.451], [10.334, 9.829, 8.33], [5.356, 10.391, 7.62], [4.13, 4.898, 9.048], [1.809, 9.721, 6.707], [1.14, 7.838, 12.358], [3.859, 3.373, 11.676], [3.577, 0.885, 5.915], [9.546, 0.816, 10.366], [1.213, 8.93, 14.716], [7.316, 3.226, 16.383], [8.545, 7.534, 8.3], [7.643, 5.529, 21.879], [8.942, 4.447, 19.33], [2.391, 6.648, 22.176], [2.444, 9.501, 19.824], [0.274, 3.778, 14.105], [9.393, 1.397, 22.177], [8.805, 6.742, 15.578], [7.64, 8.056, 21.687], [4.494, 4.71, 12.341], [4.141, 4.065, 23.276], [4.133, 2.808, 21.693], [5.891, 8.021, 23.639], [2.39, 1.4, 22.177], [10.421, 1.18, 15.509], [5.893, 6.647, 22.171], [4.14, 9.314, 23.274], [2.394, 5.214, 23.706], [7.793, 7.202, 18.092], [0.674, 9.707, 18.042], [0.638, 8.055, 21.69], [5.979, 5.889, 18.083], [2.344, 0.567, 18.383], [5.846, 0.969, 17.752], [5.894, 5.213, 23.699], [0.639, 2.806, 21.695], [3.908, 2.02, 17.878], [9.415, 0.409, 18.273], [5.892, 1.398, 22.176], [9.392, 2.77, 23.647], [2.389, 8.022, 23.645], [5.891, 10.462, 23.702], [2.392, 10.464, 23.703], [4.141, 0.283, 21.884], [7.641, 2.805, 21.692], [5.939, 4.22, 19.321], [1.587, 0.49, 14.562], [7.692, 3.018, 19.641], [9.336, 5.827, 18.051], [4.122, 3.048, 19.656], [9.972, 4.511, 16.66], [9.097, 1.546, 19.915], [0.641, 9.31, 23.274], [7.642, 9.31, 23.272], [9.392, 10.46, 23.704], [2.849, 4.488, 19.46], [0.681, 6.959, 17.805], [5.733, 6.944, 19.851], [7.558, 8.562, 19.642], [7.345, 4.748, 17.02], [7.642, 0.28, 21.885], [2.617, 5.799, 18.084], [0.743, 2.989, 16.272], [9.39, 8.019, 23.642], [0.662, 8.222, 19.594], [9.579, 6.911, 19.969], [7.643, 4.064, 23.272], [5.91, 1.706, 19.791], [9.39, 5.213, 23.701], [7.847, 2.16, 17.61], [0.642, 4.062, 23.279], [2.106, 4.361, 16.784], [5.89, 2.773, 23.644], [2.401, 7.005, 19.985], [0.642, 0.279, 21.884], [0.643, 5.528, 21.885], [2.39, 2.772, 23.649], [9.393, 6.646, 22.172], [4.133, 8.057, 21.69], [2.656, 1.612, 20.062], [4.14, 5.531, 21.884], [7.373, 10.192, 18.357], [4.394, 5.174, 17.21], [2.665, 8.344, 13.401], [5.656, 10.203, 16.107], [0.697, 1.764, 17.924], [9.394, 9.444, 19.715], [5.873, 10.097, 12.098], [4.296, 8.971, 16.452], [7.671, 8.168, 15.834], [5.756, 9.36, 20.22], [5.951, 7.595, 16.515], [3.637, 7.909, 15.026], [8.98, 9.348, 16.506], [3.802, 7.65, 17.955], [5.806, 2.618, 16.309], [9.151, 1.593, 14.064], [2.972, 10.099, 13.191], [0.347, 8.565, 16.41], [3.96, 7.308, 12.323], [8.171, 3.172, 15.018], [9.251, 4.91, 14.84], [3.831, 3.323, 16.323], [4.152, 8.552, 19.732], [2.774, 10.166, 16.356]]}, "structure_after_r2SCAN": {"cell_angstrom": [10.5, 10.5, 29.0], "elements": "O O O O Si O O Si Si Si O O Si O O O O Si Si O O O O O Si Si O Si O O O O O Si Si Si O Si Si Si Si O O O O O O Si O O O O O O O O O O Si Si Si O O Si O O Si O O O Si O O O Hf O O Hf O O O Hf O O Hf O Hf Hf O O O O Hf Hf Hf O O O Hf Hf O O O O O O O Hf Hf Hf Hf O O Hf Hf O O O O Hf O O Hf Hf O Hf O Hf O O O Hf O O O O O O Hf O O O O O Nb O O O O Nb Nb O O O O O O Mg O Mg O O Mg Mg Nb O", "tags": "0100101111100111011011101001101010000000011100100110101000010000011011102121121212222122211211122112222222111111122211111211211212121212222212111111111111111111111111", "positions_angstrom": [[6.782, 2.084, 7.534], [8.282, 5.912, 10.179], [2.41, 1.189, 8.331], [6.141, 0.869, 5.294], [0.284, 6.683, 11.71], [6.708, 7.78, 6.563], [7.964, 8.456, 11.43], [0.21, 1.406, 11.333], [9.47, 6.361, 9.13], [7.402, 9.575, 12.536], [2.504, 3.188, 12.351], [4.824, 8.987, 5.415], [7.979, 6.825, 6.981], [4.846, 2.064, 11.96], [4.823, 6.021, 10.009], [0.025, 7.034, 10.155], [10.348, 5.186, 8.216], [2.588, 0.313, 9.687], [7.971, 6.826, 11.512], [9.706, 1.882, 7.937], [1.64, 1.06, 10.716], [4.589, 10.091, 18.002], [6.532, 6.364, 12.068], [5.014, 4.557, 7.731], [5.28, 0.731, 11.131], [10.426, 5.354, 6.601], [1.465, 5.712, 6.149], [1.025, 3.843, 12.467], [2.152, 9.298, 9.344], [2.702, 5.34, 8.426], [1.153, 5.348, 11.895], [10.083, 3.88, 6.044], [10.521, 3.026, 11.471], [9.359, 0.531, 8.771], [7.016, 2.098, 5.921], [4.957, 0.007, 6.022], [5.346, 5.989, 5.473], [6.513, 0.741, 8.391], [1.21, 9.049, 8.055], [5.143, 7.518, 6.082], [9.977, 2.309, 6.39], [7.325, 8.618, 13.903], [0.33, 0.941, 12.879], [2.508, 2.223, 15.092], [9.336, 6.486, 6.105], [7.905, 10.429, 8.41], [4.018, 0.142, 10.342], [2.366, 6.455, 7.3], [0.948, 1.643, 6.055], [8.212, 0.357, 12.903], [6.245, 1.185, 9.912], [7.331, 5.355, 7.17], [9.305, 6.43, 12.47], [8.602, 1.874, 5.581], [3.869, 3.608, 10.021], [1.222, 7.476, 7.845], [6.362, 3.542, 5.521], [3.753, 7.246, 6.946], [2.174, 0.802, 6.735], [4.972, 6.15, 11.64], [5.979, 4.816, 6.451], [10.334, 9.829, 8.33], [5.356, 10.391, 7.62], [4.13, 4.898, 9.048], [1.809, 9.721, 6.707], [1.158, 7.882, 12.271], [3.947, 3.373, 11.64], [3.577, 0.885, 5.915], [9.553, 0.842, 10.35], [1.331, 8.97, 14.569], [7.422, 3.331, 16.046], [8.545, 7.534, 8.3], [7.816, 5.593, 21.548], [8.956, 4.59, 19.028], [2.564, 6.712, 21.845], [2.636, 9.556, 19.509], [0.411, 3.886, 13.965], [9.566, 1.461, 21.846], [9.14, 6.89, 15.455], [7.814, 8.119, 21.356], [4.593, 4.708, 12.298], [4.314, 4.129, 22.945], [4.306, 2.872, 21.362], [6.065, 8.085, 23.308], [2.564, 1.464, 21.846], [10.474, 1.219, 15.432], [6.066, 6.711, 21.84], [4.314, 9.378, 22.943], [2.567, 5.278, 23.375], [7.932, 7.328, 17.781], [0.878, 9.744, 17.667], [0.811, 8.119, 21.359], [6.115, 5.94, 17.764], [2.538, 0.618, 18.079], [6.032, 1.041, 17.42], [6.068, 5.277, 23.368], [0.813, 2.87, 21.364], [4.082, 2.071, 17.558], [9.656, 0.51, 17.885], [6.066, 1.461, 21.845], [9.565, 2.834, 23.316], [2.562, 8.086, 23.314], [6.065, 10.525, 23.371], [2.566, 10.527, 23.372], [4.314, 0.346, 21.553], [7.814, 2.869, 21.361], [6.085, 4.249, 18.934], [1.668, 0.527, 14.431], [7.848, 3.049, 19.319], [9.476, 5.937, 17.769], [4.294, 3.098, 19.331], [10.074, 4.548, 16.449], [9.279, 1.637, 19.553], [0.814, 9.374, 22.944], [7.815, 9.374, 22.942], [9.566, 10.524, 23.373], [3.036, 4.548, 19.144], [0.845, 6.994, 17.529], [5.831, 6.989, 19.527], [7.801, 8.695, 19.336], [7.461, 4.883, 16.599], [7.816, 0.344, 21.554], [2.779, 5.872, 17.79], [0.87, 3.086, 16.053], [9.564, 8.082, 23.311], [0.867, 8.305, 19.273], [9.724, 7.029, 19.644], [7.816, 4.127, 22.941], [6.075, 1.762, 19.484], [9.564, 5.276, 23.37], [7.97, 2.278, 17.266], [0.816, 4.126, 22.948], [2.238, 4.45, 16.494], [6.064, 2.837, 23.313], [2.559, 7.056, 19.67], [0.816, 0.343, 21.553], [0.817, 5.591, 21.555], [2.564, 2.836, 23.318], [9.567, 6.71, 21.842], [4.306, 8.121, 21.359], [2.847, 1.663, 19.746], [4.314, 5.595, 21.554], [7.564, 10.311, 18.071], [4.536, 5.27, 16.87], [2.732, 8.406, 13.228], [5.894, 10.231, 15.814], [0.91, 1.846, 17.708], [9.625, 9.558, 19.367], [5.914, 10.044, 12.021], [4.481, 9.034, 16.171], [7.83, 8.223, 15.657], [5.965, 9.417, 19.92], [6.085, 7.641, 16.233], [3.755, 7.954, 14.801], [9.092, 9.471, 16.231], [3.954, 7.725, 17.647], [5.928, 2.702, 15.966], [9.177, 1.564, 13.96], [3.005, 10.17, 13.005], [0.361, 8.461, 16.129], [3.998, 7.32, 12.184], [8.293, 3.248, 14.699], [9.362, 5.008, 14.627], [3.966, 3.395, 16.01], [4.37, 8.611, 19.422], [3.007, 10.278, 16.057]]}, "run_times": ["melt and quench of 2 cells with the learned potential PET-MAD, 64 runs (166 atoms): 3,460 to 5,289 s each on 4 vCPUs (AMD EPYC).", "r²SCAN relaxation, 128 runs (166 atoms): 103 to 1,461 s each on 16 vCPUs (AMD EPYC, Intel Xeon).", "HSE06 single point, 4 runs (166 atoms): 423 to 511 s each on 16 vCPUs (AMD EPYC)."]}